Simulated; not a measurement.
{"formula": "CaMo2O7", "space_group": "P2_1", "property": "Seebeck coefficient against doping and temperature", "of": {"carriers": "holes"}, "method": {"name": "Boltzmann equation at a constant relaxation time, on HSE06's bands with spin–orbit coupling, as our own script fitted them to its levels and r²SCAN's", "program": "The DFT code and BoltzTraP2 26.3.1", "known_error": "In our only tests with gaps over 1 eV in r²SCAN, on three oxides and TiCoSb, whose gaps reach 2.2 eV, it fell short of all 14 measured coefficients, typically by a third."}, "notes": ["BoltzTraP2 interpolated the bands from 40 k-points that symmetry leaves distinct, and misses further points near the edges by about 1 meV.", "Each mass is that of one parabolic band with as many holes and the same conductivity or Seebeck coefficient.", "The values without an axis are for grains of all orientations side by side. In so low a symmetry the axes are the conductivity's principal ones, which are found anew at each doping and temperature.", "While one sign of carrier conducts, the coefficient depends on how the relaxation time changes with energy, and not on its length. The second set of values has scattering in proportion to the density of states, which in doped crystals missed measurements by more, nearly always falling short, and sometimes had the wrong sign.", "Doping only moves the Fermi level in the static crystal's bands, which is crude at 10²¹ per cm³. Phonon drag and polarons are left out, and whether the crystal can be so doped or so heated isn't calculated.", "The remaining notes are on the crystal's structure and ground state.", "In a wide-gap oxide of Ti, V, Nb, Ta, Mo or W, the gap in r²SCAN is typically 0 to 15% below the measured edge of absorption, by our tests."], "caution": "Some of these results are doubtful; see the notes after them.", "structure": {"cell": {"a": 6.99, "b": 7.333, "c": 7.359, "beta": 100.93}, "sites": [["Ca", "2a", 0.1264, 0, 0.0391], ["Mo", "2a", 0.2429, 0.1082, 0.5648], ["Mo", "2a", 0.3541, 0.5095, 0.0878], ["O", "2a", 0.1019, 0.0457, 0.7267], ["O", "2a", 0.1699, 0.9959, 0.3533], ["O", "2a", 0.1865, 0.6843, 0.012], ["O", "2a", 0.2056, 0.3163, 0.0663], ["O", "2a", 0.2274, 0.3369, 0.5315], ["O", "2a", 0.4765, 0.9905, 0.0546], ["O", "2a", 0.4925, 0.548, 0.3247]], "relaxed_in": "r²SCAN", "starting_structure": "a calculated one from the Alexandria database"}, "values": {"net_doping_per_cm3": [1e+18, 1e+19, 1e+20, 1e+21], "seebeck_coefficient_microvolt_per_K": {"300 K": [816, 617, 419, 218], "600 K": [865, 667, 468, 270], "900 K": [899, 701, 503, 305]}, "seebeck_coefficient_with_scattering_by_density_of_states_microvolt_per_K": {"300 K": [847, 649, 451, 257], "600 K": [908, 709, 511, 312], "900 K": [934, 736, 538, 339]}, "seebeck_coefficient_by_axis_microvolt_per_K": {"best conducting": {"300 K": [831, 632, 434, 232], "600 K": [866, 667, 469, 269], "900 K": [894, 696, 498, 299]}, "second": {"300 K": [794, 596, 398, 199], "600 K": [862, 664, 465, 268], "900 K": [903, 706, 507, 310]}, "third": {"300 K": [804, 605, 406, 206], "600 K": [870, 671, 473, 276], "900 K": [910, 712, 514, 316]}}, "conductivity_over_relaxation_time_1e18_per_ohm_m_s": {"300 K": [0.00031, 0.0031, 0.031, 0.29], "600 K": [0.00022, 0.0022, 0.021, 0.21], "900 K": [0.00019, 0.0019, 0.019, 0.19]}, "conductivity_over_relaxation_time_by_axis_1e18_per_ohm_m_s": {"best conducting": {"300 K": [0.00051, 0.0051, 0.051, 0.49], "600 K": [0.00038, 0.0038, 0.037, 0.36], "900 K": [0.00033, 0.0033, 0.033, 0.32]}, "second": {"300 K": [0.00028, 0.0028, 0.028, 0.25], "600 K": [0.00018, 0.0018, 0.018, 0.17], "900 K": [0.00016, 0.0016, 0.016, 0.15]}, "third": {"300 K": [0.00014, 0.0014, 0.014, 0.12], "600 K": [9.4e-05, 0.00094, 0.0094, 0.09], "900 K": [8.6e-05, 0.00086, 0.0086, 0.084]}}, "fermi_level_below_the_valence_band_top_eV": {"300 K": [-0.21, -0.15, -0.09, -0.03], "600 K": [-0.45, -0.33, -0.21, -0.09], "900 K": [-0.7, -0.52, -0.34, -0.16]}, "conductivity_mass_in_electron_masses": {"300 K": [91, 91, 92, 99], "600 K": [130, 130, 130, 140], "900 K": [150, 150, 150, 150]}, "seebeck_mass_in_electron_masses": {"300 K": [12, 12, 12, 11], "600 K": [8.9, 8.9, 8.9, 8.6], "900 K": [7.7, 7.7, 7.7, 7.6]}, "highest_power_factor_over_relaxation_time_1e10_W_per_m_K2_s": {"300 K": 1.4, "600 K": 1.5, "900 K": 1.7}, "doping_at_that_power_factor_per_cm3": {"300 K": 1e+21, "600 K": 1e+21, "900 K": 1e+21}, "seebeck_coefficient_at_that_power_factor_microvolt_per_K": {"300 K": 218, "600 K": 270, "900 K": 305}, "gap_of_these_bands_eV": 5.08}, "ground_state": {"method": "r²SCAN", "program": "dft", "energy_above_hull_meV_per_atom": 98, "magnetic_order": "none"}, "notes_on_the_results": {"notes": ["The holes are so heavy that they may hop rather than move in bands, which the calculation assumes.", "The bands are r²SCAN's, corrected by a fit to HSE06's own levels at 36 k-points. Near the edges the fit misses a point that is left out of it by about 1 meV, on average.", "The bands have a gap of 5.08 eV, against a gap of 3.99 eV in r²SCAN with spin–orbit coupling.", "Within 0.3 eV of their top, the valence bands have maxima at the zone-boundary point k = (0.5, 0, 0) (one valley), at the zone-boundary point k = (0, 0.5, 0) (one valley, 0.03 eV lower), at the zone-boundary point k = (0.5, 0, −0.5) (one valley, 0.10 eV lower), at Γ (one valley, 0.19 eV lower) and further off at other points. Here k is in the reciprocal axes of the conventional cell. Valleys with a barrier of under 15 meV between them count as one.", "The highest power factor is sought among the dopings of 10¹⁷ to 10²¹ per cm³ that give the coefficient the carriers' own sign, and leave the Fermi level within 0.5 eV of the gap. At 300, 600 and 900 K it is still rising at one of those limits."]}, "run_times": {"this_property": ["r²SCAN+SOC single point with band energies, 4 runs (20 atoms, 24 k-points): from 17 s (bands at 4 k-points) to 1.9 min (bands at 40 k-points) on 16 vCPUs, summing to 3.3 min.", "Gaussian-process model of a hybrid's correction to the bands, 3 runs: 1 to 2 s each on 4 vCPUs (AMD EPYC), summing to 4 s.", "HSE06+SOC single point with band energies, 3 runs (20 atoms, 12 k-points, light settings): from 95 s (bands at 9 k-points) to 2.1 min (bands at 12 k-points) on 32 vCPUs (AMD EPYC), summing to 5.4 min.", "BoltzTraP2, band interpolation and Boltzmann transport (20 atoms, 44 bands, 40 irreducible k-points): 7 s on 4 vCPUs (AMD EPYC).", "BoltzTraP2, band interpolation and search for valleys (20 atoms, 44 bands, 40 irreducible k-points): 2 s on 4 vCPUs (AMD EPYC).", "Together these used 3.8 vCPU-hours."]}}